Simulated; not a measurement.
{"formula": "In7GaP8", "space_group": "F-43m", "property": "Raman spectrum", "method": {"name": "harmonic modes at Γ, from force constants by displacements in r²SCAN+rVV10, and Born charges and Raman tensors by perturbation theory in r²SCAN, with Placzek's formula for a powder's areas at 532 nm and 300 K, off resonance", "program": "The DFT code, with our own scripts for the modes, their symmetries and their areas", "known_error": "In our tests on 40 insulators, half of 110 measured Raman lines were met within 1.4%, and nine in ten within 7%; the line of largest area was the one that is measured strongest in 8 of 10 crystals (whose spectra we took from memory), and no efficiency was set against a measured one."}, "notes": ["Strongest means of largest area. Widths aren't calculated, and a narrow line may stand taller.", "Only a few kinds of bond are examined in naming a mode's motion, so it may also stretch others."], "caution": "Some of these results are doubtful; see the notes after them.", "structure": {"cell": {"a": 11.661}, "sites": [["In", "4a", 0, 0, 0], ["In", "24g", 0.0004, 0.25, 0.25], ["Ga", "4b", 0.5, 0.5, 0.5], ["P", "16e", 0.3804, 0.3804, 0.3804], ["P", "16e", 0.875, 0.875, 0.875]], "relaxed_in": "r²SCAN+rVV10", "starting_structure": "an ordered model of a disordered alloy, made by putting other elements into a structure from the Materials Project or the Crystallography Open Database and relaxing it with the learned potential PET-OMat"}, "values": {"lines_allowed_by_symmetry": 14, "strongest_line_cm-1": 305, "strongest_line_percent_of_area": 55, "strongest_line_efficiency_1e-9_per_cm_per_sr": 1000, "total_efficiency_1e-9_per_cm_per_sr": 1900, "lines": [{"frequency_cm-1": 54, "symmetry": "E", "area_percent_of_strongest": 3, "kinetic_energy_and_motion": "In 83%, P 17%"}, {"frequency_cm-1": 55, "symmetry": "T2", "area_percent_of_strongest": 2, "kinetic_energy_and_motion": "In 76%, P 18%"}, {"frequency_cm-1": 77, "symmetry": "T2", "area_percent_of_strongest": 24, "kinetic_energy_and_motion": "In 56%, Ga 29%, P 16%"}, {"frequency_cm-1": 166, "symmetry": "A1", "area_percent_of_strongest": 19, "kinetic_energy_and_motion": "In 98%"}, {"frequency_cm-1": 175, "symmetry": "T2", "area_percent_of_strongest": "<1", "kinetic_energy_and_motion": "In 89%"}, {"frequency_cm-1": 191, "symmetry": "T2", "area_percent_of_strongest": "<1", "kinetic_energy_and_motion": "In 66%, Ga 32%"}, {"frequency_cm-1": 305, "symmetry": "T2", "area_percent_of_strongest": 100, "kinetic_energy_and_motion": "P 76%, In 15%; stretches In–P"}, {"frequency_cm-1": 309, "symmetry": "E", "area_percent_of_strongest": 2, "kinetic_energy_and_motion": "P 85%, In 15%; stretches In–P"}, {"frequency_cm-1": 310, "symmetry": "T2", "area_percent_of_strongest": 2, "kinetic_energy_and_motion": "P 83%; stretches Ga–P and In–P"}, {"frequency_cm-1": 323, "symmetry": "T2", "area_percent_of_strongest": 4, "kinetic_energy_and_motion": "P 85%; stretches In–P"}, {"frequency_cm-1": 323, "symmetry": "A1", "area_percent_of_strongest": 19, "kinetic_energy_and_motion": "P 100%; stretches Ga–P"}, {"frequency_cm-1": 335, "symmetry": "E", "area_percent_of_strongest": "<1", "kinetic_energy_and_motion": "P 98%; stretches In–P"}, {"frequency_cm-1": 342, "symmetry": "T2", "area_percent_of_strongest": 8, "kinetic_energy_and_motion": "P 96%; stretches In–P"}, {"frequency_cm-1": 343, "symmetry": "A1", "area_percent_of_strongest": "<1", "kinetic_energy_and_motion": "P 99%; stretches In–P"}], "optical_modes_by_where_symmetry_allows_them": {"Raman": "3A1 + 3E", "Raman and infrared": "8T2", "neither Raman nor infrared": "4T1"}, "mean_electronic_permittivity": 9.66}, "ground_state": {"method": "r²SCAN+rVV10", "program": "dft", "energy_above_hull_meV_per_atom": 14, "magnetic_order": "none"}, "notes_on_the_results": {"notes": ["With a least direct gap of only 1.02 eV in r²SCAN+rVV10, the Raman strengths are rough, and in our test a gap of 1.2 eV gave ZnO the wrong strongest line. They grow fast as a gap narrows, so any error in the gap shows in them, and a laser of 2.33 eV that is near the real gap, or above it, gives other strengths, by resonance.", "Polar modes are given at their transverse frequencies, with only the Raman area that is scattered within about 15 cm⁻¹ of those. Their longitudinal and oblique waves scatter at other frequencies, up to 350 cm⁻¹, and are left out of the lines, the total and the shares.", "A separate calculation of its harmonic spectrum, by frozen waves, found no imaginary mode at its own wavevectors.", "The remaining notes are on the crystal's structure and ground state.", "At its size, the gap in r²SCAN+rVV10 is typically 20 to 40% too narrow, by our tests, and can be under half the real one."]}, "run_times": {"this_property": ["r²SCAN+rVV10 finite-difference Γ-point phonons with their ground state (16 atoms, 4×4×4 k-mesh): 44 s on 16 vCPUs (AMD EPYC).", "r²SCAN DFPT permittivity and Born charges with their ground state (16 atoms, 4×4×4 k-mesh, 6×6×6 k-mesh for the density and further k-points of its own for the field's response): 37 s on 16 vCPUs (AMD EPYC).", "r²SCAN DFPT Raman tensors and χ⁽²⁾ with their ground state (16 atoms, 3×3×3 k-mesh, 7×7×7 k-mesh for the density and further k-points of its own for the field's response): 4.1 min on 16 vCPUs (AMD EPYC).", "Together these used 88 vCPU-minutes."]}}